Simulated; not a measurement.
{"formula": "Tb2Mg", "space_group": "I4/mmm", "property": "optical response and colour of a metal", "method": {"name": "r²SCAN", "program": "our DFT code", "known_error": "In our tests on 21 metals, its reflectance near 633 nm missed the measured one by 4 percentage points in the median, but by 19 to 28 in copper, TiN and AuAl₂, and in an earlier test by 38 in VN."}, "notes": ["The spectrum is that of independent particles, without local fields or spin–orbit coupling. The free electrons' damping isn't calculated, but taken as 0.1 eV. The transitions between bands are smeared by 0.1 eV, and their lifetimes, which would smooth peaks and dips, are left out.", "A reflectance is a flat surface's at normal incidence, and the colour is that of its mirror reflection in daylight. They and ε are means over polarisations. The film is free-standing and has that mean ε, and the sunlight is AM1.5G. The sphere is far smaller than the wavelength, and a value for a range is a mean over photon energy. The dip is the lowest clear local minimum from 390 to 750 nm, and its place is only rough.", "These are the figures of the magnetic order that is given, and can change much with that order. The plasma energy and colour can be far off if the moments are false. The 4f electrons of Tb are held in the core, so every transition from or to them is missing.", "The lowest plasmon is taken as the first energy at which ε₁ rises through zero with an ε₂ under 2, or under 5 if that zero is sharp. The strongest peak of energy loss can lie far higher. Over 8 eV ε₁ often grazes zero, so the plasmon can be many eV wide, and another zero could have counted. Its energy hasn't been tested against measurement.", "The remaining notes are on the crystal's structure and ground state.", "Tb is calculated as trivalent, with its 4f electrons held in the core, so their moment and levels are left out. Its PAW file is pslibrary's, regenerated with an added f projector that was set by agreement with VASP."], "caution": "The crystal's structure or ground state is in some doubt; see the notes after the results.", "values": {"unscreened_plasma_energy_of_free_electrons_eV": 2.88, "least_unscreened_plasma_energy_over_polarisations_eV": 2.55, "polarisation_of_plasmon_and_onset": "across c", "lowest_plasmon_eV": 12.01, "interband_onset_eV": null, "reflectance_percent": {"450 nm": 61, "550 nm": 58, "633 nm": 53, "650 nm": 53}, "permittivity_at_633_nm": {"ε1": 1.2, "ε2": 20}, "dip_in_reflectance": {"wavelength_nm": 700, "reflectance_percent": 52}, "interband_ε2": {"0.5 eV": 53, "0.75 eV": 45, "1 eV": 36, "1.25 eV": 27, "1.5 eV": 20, "2 eV": 20, "3 eV": 9.5, "5 eV": 3.7}, "colour_CIELAB": {"L*": 80, "a*": -1, "b*": -4, "C*": 4}, "sunlight_absorbed_by_an_opaque_piece_percent": 41, "daylight_through_a_10_nm_film_percent": 22, "width_of_hyperbolic_range_eV": 0.0, "absorption_of_a_small_sphere_in_water_um2_per_um3": {"400 to 700 nm": 17, "700 to 1350 nm": 6.1}, "mean_interband_ε2_from_800_to_2500_nm": 35}, "structure": {"cell": {"a": 3.675, "c": 13.023}, "sites": [["Tb", "4e", 0, 0, 0.3409], ["Mg", "2a", 0, 0, 0]], "relaxed_in": "r²SCAN", "starting_structure": "a calculated one from the Materials Project"}, "ground_state": {"method": "r²SCAN", "program": "our DFT code", "energy_above_hull_meV_per_atom": null, "magnetic_order_without_4f_moments": "ferromagnetic"}, "notes_on_the_results": {"notes": ["The free electrons' plasma energy is 2.88 eV (3.0 across c and 2.6 along c). The plasmon is given for light polarised across c, where the crystal conducts best. That polarisation's ε₁ first rises through zero at 1.56 eV, but with an ε₂ of 16 that is too damped to count as a plasmon. The lowest zero that is sharp, or has little loss, is the plasmon at 12.01 eV.", "Up to 8 eV, the mean ε₂ of the transitions between bands has a local peak of 3.6 at 7.0 eV. For light polarised across c, the ε₂ of the transitions between bands is already over 1 at 0.3 eV, the lowest energy that is looked at, so no onset is given. A clear window, in which it stays under 1 just above the plasmon, is looked for only where the plasmon lies under 5 eV.", "At 633 nm, by axis, ε is 2.6 + 21i across c and −1.8 + 18i along c.", "The absorption of a small sphere of it in water has no strong, clear peak between 0.5 and 5 eV, but rises to 138 μm² per μm³ by 5 eV. The sphere's plasmon needs ε₁ near −3.5 and a small ε₂.", "From 0.45 eV to 1.14 eV, ε₁ is negative for one polarisation and positive for another, and that is the widest of several such stretches. But to count as hyperbolic it has to be larger in size than ε₂ in both, and no such range is 0.05 eV wide. Within that stretch it comes nearest at 1.00 eV, where ε is −5.8 + 36i across c and 6.8 + 40i along c.", "The remaining notes are on the crystal's structure and ground state.", "Learned potentials relaxed some other structures of this formula and put them higher, and DFT didn't calculate them, so one may still be lower.", "DFT often gives a metal weak moments, outside its 4f shells, that the real one lacks, so this one's may not be real.", "Its lanthanide's own metal may have a lower magnetic order or stacking than we have counted, which could raise the energy above the hull slightly."]}, "run_times": {"this_property": ["Our DFT code, r²SCAN single point with independent-particle optics (3 atoms, 2,700 k-points, 35 empty bands, spin-polarised): 6.0 min on 4 vCPUs (AMD EPYC)."]}}